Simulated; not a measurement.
{"formula": "K2TcBr2F4", "space_group": "C2/m", "property": "electric field gradients and quadrupole couplings", "method": {"name": "r²SCAN", "program": "dft", "known_error": "In our tests on 74 crystals, none a known magnet or with a U, 83 quadrupole couplings lay typically 10% from the measured ones, but small ones can be far off, and in four salts with nearly degenerate d orbitals Fe's Mössbauer splittings were mostly 1.6 to 3 times too large."}, "notes": ["The gradients are for atoms at rest. Vzz is the tensor's principal value of largest size. A coupling is the size of eQVzz/h, for the isotope's tabulated quadrupole moment Q (Stone, IAEA, INDC(NDS)-0833, 2021).", "The gradients are those of the magnetic state, whose order, uneven filling of the orbitals or slight distortion can give a site a gradient or an asymmetry that the structure's symmetry forbids. Where it makes a site's atoms differ, the largest is given. An NQR line leaves out the hyperfine field of that order, which would split it.", "The remaining notes are on the crystal's structure and ground state.", "r²SCAN can choose the wrong magnetic order, or give one to a crystal that really has none."], "caution": "The crystal's structure or ground state is in some doubt; see the notes after the results.", "values": {"sites": {"K": {"Vzz_1e21_V_per_m2": -1.51, "asymmetry": 0.18, "isotope": "39K", "quadrupole_coupling_size_MHz": 2.2, "highest_NQR_line_MHz": 1.1}, "Tc": {"Vzz_1e21_V_per_m2": 12.7, "asymmetry": 0.22, "isotope": "99Tc", "quadrupole_coupling_size_MHz": 39.7, "highest_NQR_line_MHz": 6.6}, "Br": {"Vzz_1e21_V_per_m2": 32.0, "asymmetry": 0.02, "Vzz_axis": "towards a neighbouring Tc", "isotope": "79Br", "quadrupole_coupling_size_MHz": 239, "highest_NQR_line_MHz": 119}, "F": {"Vzz_1e21_V_per_m2": 11.2, "asymmetry": 0.14}}}, "structure": {"cell": {"a": 12.568, "b": 6.084, "c": 5.039, "beta": 92.19}, "sites": [["K", "4i", 0.3768, 0, 0.3539], ["Tc", "2a", 0, 0, 0], ["Br", "4i", 0.186, 0, 0.8227], ["F", "8j", 0.0434, 0.2353, 0.2414]], "relaxed_in": "r²SCAN", "starting_structure": "a calculated one from the Alexandria database"}, "ground_state": {"method": "r²SCAN", "program": "dft", "energy_above_hull_meV_per_atom": 50, "magnetic_order": "antiferromagnetic"}, "notes_on_the_results": {"notes": ["By Löwdin's projections, Br's p orbital along the axis of Vzz holds 1.64 electrons, and the two across it 1.93 each on average. These counts move charge from anions to cations, so they compare only between sites with like neighbours, and to about 0.03 electron. In our tests such counts followed large changes of a gradient, but not always those of about 10%.", "The remaining notes are on the crystal's structure and ground state.", "Without a U, the gap in r²SCAN of a compound with moments on an open d shell can be several times too narrow."]}, "run_times": {"this_property": ["r²SCAN single point with electric field gradients (18 atoms, 96 k-points, spin-polarised): 20 s on 16 vCPUs (Intel Xeon).", "r²SCAN single point (18 atoms, 96 k-points, spin-polarised): 45 s on 16 vCPUs (Intel Xeon).", "Together these used 17 vCPU-minutes."]}}